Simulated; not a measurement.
{"formula": "Si", "space_group": "Cmcm", "property": "Seebeck coefficient against doping and temperature", "of": {"carriers": "holes"}, "method": {"name": "Boltzmann equation at a constant relaxation time, on HSE06's bands with spin–orbit coupling, as our own script fitted them to its levels and r²SCAN's", "program": "The DFT code and BoltzTraP2 26.3.1", "known_error": "In our tests on 16 doped crystals with gaps under 1 eV in r²SCAN, it missed 66 measured coefficients by 20 μV/K in the median, and nine in ten by under 70. Our checks add no k-points between the lines that a note describes, so a value can occasionally be off by several times what they show, above all where many bands cross near an edge, as in a supercell."}, "notes": ["Each mass is that of one parabolic band with as many holes and the same conductivity or Seebeck coefficient. Those are of the holes alone, and count the undoped crystal's own among them.", "The values without an axis are for grains of all orientations side by side.", "While one sign of carrier conducts, the coefficient depends on how the relaxation time changes with energy, and not on its length. The second set of values has scattering in proportion to the density of states, which in doped crystals missed measurements by more, nearly always falling short, and sometimes had the wrong sign.", "The highest power factor is sought among the dopings of 10¹⁷ to 10²¹ per cm³ that give the coefficient the carriers' own sign, and leave the Fermi level within 0.5 eV of the gap.", "Doping only moves the Fermi level in the static crystal's bands, which is crude at 10²¹ per cm³. Phonon drag and polarons are left out, and whether the crystal can be so doped or so heated isn't calculated."], "caution": "Some of these results are doubtful; see the notes after them.", "values": {"net_doping_per_cm3": [1e+18, 1e+19, 1e+20, 1e+21], "seebeck_coefficient_microvolt_per_K": {"300 K": [395, 205, 64, null], "600 K": [485, 290, 116, null], "900 K": [518, 340, 157, null]}, "seebeck_coefficient_with_scattering_by_density_of_states_microvolt_per_K": {"300 K": [350, 165, 39, null], "600 K": [437, 243, 77, null], "900 K": [478, 289, 107, null]}, "seebeck_coefficient_by_axis_microvolt_per_K": {"a": {"300 K": [396, 206, 65, null], "600 K": [486, 290, 118, null], "900 K": [516, 341, 158, null]}, "b": {"300 K": [393, 203, 61, null], "600 K": [480, 285, 112, null], "900 K": [522, 336, 153, null]}, "c": {"300 K": [403, 213, 67, null], "600 K": [492, 296, 118, null], "900 K": [528, 348, 164, null]}}, "conductivity_over_relaxation_time_1e18_per_ohm_m_s": {"300 K": [0.094, 0.93, 8.8, null], "600 K": [0.09, 0.9, 8.5, null], "900 K": [0.088, 0.85, 8.1, null]}, "conductivity_over_relaxation_time_by_axis_1e18_per_ohm_m_s": {"a": {"300 K": [0.2, 2.0, 19, null], "600 K": [0.19, 1.9, 18, null], "900 K": [0.19, 1.8, 17, null]}, "b": {"300 K": [0.066, 0.65, 5.9, null], "600 K": [0.061, 0.61, 5.6, null], "900 K": [0.058, 0.57, 5.2, null]}, "c": {"300 K": [0.016, 0.16, 1.7, null], "600 K": [0.017, 0.17, 1.7, null], "900 K": [0.017, 0.16, 1.6, null]}}, "undoped_seebeck_coefficient_microvolt_per_K": {"600 K": -41, "900 K": -54}, "undoped_seebeck_coefficient_with_scattering_by_density_of_states_microvolt_per_K": {"600 K": 513, "900 K": 320}, "undoped_seebeck_coefficient_by_axis_microvolt_per_K": {"a": {"600 K": -132, "900 K": -112}, "b": {"600 K": 317, "900 K": 196}, "c": {"600 K": 134, "900 K": 2}}, "undoped_conductivity_over_relaxation_time_1e18_per_ohm_m_s": {"600 K": 0.00039, "900 K": 0.019}, "undoped_conductivity_over_relaxation_time_by_axis_1e18_per_ohm_m_s": {"a": {"600 K": 0.00091, "900 K": 0.044}, "b": {"600 K": 0.0002, "900 K": 0.0095}, "c": {"600 K": 6.2e-05, "900 K": 0.0033}}, "undoped_carriers_of_each_sign_per_cm3": {"600 K": 2200000000000000.0, "900 K": 1.1e+17}, "fermi_level_below_the_valence_band_top_eV": {"300 K": [-0.05, 0.02, 0.16, null], "600 K": [-0.16, -0.04, 0.14, null], "900 K": [-0.29, -0.11, 0.12, null]}, "conductivity_mass_in_electron_masses": {"300 K": [0.3, 0.3, 0.32, null], "600 K": [0.31, 0.31, 0.33, null], "900 K": [0.33, 0.33, 0.35, null]}, "seebeck_mass_in_electron_masses": {"300 K": [0.47, 0.47, 0.47, null], "600 K": [0.47, 0.47, 0.47, null], "900 K": [0.47, 0.47, 0.47, null]}, "highest_power_factor_over_relaxation_time_1e10_W_per_m_K2_s": {"300 K": 4.5, "600 K": 12, "900 K": 20}, "doping_at_that_power_factor_per_cm3": {"300 K": 3e+19, "600 K": 7e+19, "900 K": 1e+20}, "seebeck_coefficient_at_that_power_factor_microvolt_per_K": {"300 K": 131, "600 K": 141, "900 K": 149}, "gap_of_these_bands_eV": 1.03}, "structure": {"cell": {"a": 3.83, "b": 10.719, "c": 12.685}, "sites": [["Si", "8f", 0, 0.0287, 0.0906], ["Si", "8f", 0, 0.2427, 0.0549], ["Si", "8f", 0, 0.4287, 0.1573]], "relaxed_in": "r²SCAN", "starting_structure": "a calculated one from the Materials Project"}, "ground_state": {"method": "r²SCAN", "program": "dft", "energy_above_hull_meV_per_atom": 110, "magnetic_order": "none"}, "notes_on_the_results": {"notes": ["The bands are r²SCAN's, corrected by a fit to HSE06's own levels at 59 k-points. Near the edges the fit misses a point that is left out of it by about 4 meV, on average.", "The bands have a gap of 1.03 eV, against a gap of 0.70 eV in r²SCAN with spin–orbit coupling.", "The sums count the calculated bands' states within 1.2 eV of the band edges, with BoltzTraP2's limit on the Fermi function's argument (fd._FD_XMAX) set to 60. For the second set, our script finds the mean squared velocity at each energy in bins of 0.005 meV, on up to eight randomly shifted k-meshes.", "BoltzTraP2 interpolated the bands from 428 k-points that symmetry leaves distinct, and misses further points near the edges by about 1 meV. The crystal's lattice planes lie up to 12.7 Å apart, so each k-point near a band edge was put on a line of 12 across the zone, at right angles to those planes. As a check, the sums were repeated with lines of half as many, and with a Fourier series that is smoother from one line to the next, each time with other random shifts. That changes the given tables of Seebeck coefficients and conductivities by 3% or less, with a coefficient's size taken as at least 86 μV/K and at most 500.", "The undoped crystal's own electrons and holes change the coefficient by 10 μV/K or more up to 10¹⁸ per cm³ at 900 K, and the second set's often at heavier doping and lower temperature too. Those values hang on the gap, and on giving electrons and holes the same relaxation time.", "The undoped values hang on the gap, and the coefficient above all on the assumption that electrons and holes have the same relaxation time. At 600 and 900 K the two sets disagree even in its sign, so the bands alone don't settle it. At 600 K they hold only for a perfect crystal, since a real one's defects can outnumber so few carriers. At 300 K so few carriers cross the gap that they aren't given.", "A null Seebeck coefficient at one doping is where the Fermi level would lie over 0.5 eV beyond the gap, which wasn't calculated.", "The remaining notes are on the crystal's structure and ground state.", "Another structure of this formula, a measured one (COD 4104917) in space group Fd-3m, lies 110 meV per atom below the crystal.", "At its size, the gap in r²SCAN is typically 20 to 40% too narrow, by our tests, and can be under half the real one."]}, "run_times": {"this_property": ["r²SCAN+SOC single point with band energies, 5 runs (12 atoms, 80 k-points): from 8 s (bands at 11 k-points) to 62 s (bands at 177 k-points) on 16 vCPUs, summing to 2.5 min.", "Gaussian-process model of a hybrid's correction to the bands, 3 runs: 1 to 2 s each on 4 vCPUs (AMD EPYC), summing to 4 s.", "HSE06+SOC single point with band energies, 2 runs (12 atoms, 24 k-points, light settings): 1.9 min (bands at 20 k-points) and 2.1 min (bands at 28 k-points) on 16 vCPUs (AMD EPYC).", "BoltzTraP2, band interpolation and Boltzmann transport, 3 runs (12 atoms, 9 bands): from 15 s (338 irreducible k-points) to 19 s (428 irreducible k-points) on 4 vCPUs (AMD EPYC), summing to 49 s.", "Together these used 1.8 vCPU-hours."]}}